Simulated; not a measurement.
{"formula": "Mg2CdZnO4", "space_group": "I-42m", "property": "point defect", "of": {"defect": "Tb on Cd's site"}, "method": {"name": "r²SCAN supercell at one k-point, searched from several starting structures in PBEsol, corrected for its size, and set against HSE06's band edges, with the 4f electrons of Tb held in the core, as many as Tb³⁺ has", "program": "VASP 6.6.1, with our DFT code for the band edges and the permittivity, and pydefect 0.10.1 for the correction", "known_error": "This sort of defect wasn't checked systematically, but donors' levels deeper than 0.1 eV were 0.4 eV from measured ones on average, and anion vacancies' 0.6 eV; any level at which the 4f shell of Tb gains or loses an electron is missing, and so is any charge that needs one; formation energies were 0.5 eV off for Schottky and Frenkel pairs, nearly all in halides, and a like calculation of neutral oxygen vacancies was 0.8 eV off."}, "notes": ["Charges from +1 to −1 were calculated, in a supercell of 80 atoms whose images lie 10.4 Å apart. There, at one mean-value k-point, away from Γ, VASP relaxed nine defect structures with PBEsol, and then, with r²SCAN, the best at each charge that the defect held. A relaxation stops, often at its first step in the second functional, once it is predicted to gain under 4 meV more in the first or 8 meV in the second, and that gain is counted. One that runs out of steps may have up to 50 meV left. The size correction (after Kumagai and Oba) uses a static permittivity of 7.2 to 7.5 by axis.", "The remaining notes are on the crystal's structure and ground state.", "The gap of an oxide of Zn, Cd, In or tetravalent Sn in r²SCAN is often half the real one."], "caution": "Some of these results are doubtful; see the notes after them.", "structure": {"cell": {"a": 4.707, "c": 9.241}, "sites": [["Mg", "4d", 0, 0.5, 0.25], ["Cd", "2a", 0, 0, 0], ["Zn", "2b", 0, 0, 0.5], ["O", "8i", 0.2304, 0.2304, 0.3649]], "relaxed_in": "r²SCAN", "starting_structure": "a calculated one from the Alexandria database"}, "values": {"host_band_gap_eV": 2.99, "stable_charges": [1, 0], "further_charges_may_be_stable": true, "transition_levels": [{"charges": "+1/0", "above_valence_band_eV": 2.92, "below_conduction_band_eV": 0.07, "kind": "shallow donor"}], "formation_energy_with_fermi_level_at_valence_band_top_eV": {"+1": -1.66, "0": 1.26}, "formation_energy_with_fermi_level_in_mid_gap_eV": -0.17, "growth_for_these_energies": {"favours_the_defect": "most", "chemical_potentials_from_elements_at_0_K_eV": {"Tb": -5.91, "Cd": 0.0}, "in_equilibrium_with": ["the phases into which the crystal would decompose, in its place", "elemental Cd", "solid CdO from the Materials Project", "solid Tb₂O₃ from the Materials Project"]}}, "ground_state": {"method": "r²SCAN", "program": "our DFT code", "energy_above_hull_meV_per_atom": 99, "magnetic_order": "none"}, "notes_on_the_results": {"notes": ["Aligned by the mean electrostatic potential, HSE06's valence-band top lies 0.83 eV below r²SCAN's, and its conduction-band bottom 0.26 eV above r²SCAN's, whose gap is 1.90 eV with the supercell's settings. Unless it is said below, a deep level stays put while those edges move, so its depth changes by that edge's shift.", "The level (+1/0) is shallow: no deeper state of its electron was found by a search that began in PBEsol, and a hydrogen-like model with a calculated band mass of 0.28 free-electron masses binds it by roughly 0.071 eV.", "At a charge of +1, it has 4 O at 2.16 Å, where Cd had 4 O at 2.19 Å.", "The competing phases have Tb only as trivalent, so a real phase with another valence could raise the defect's least cost. These energies put the crystal 99 meV per atom above its competing phases of other formulas, so it is taken as level with them, which narrows the chemical potentials' range or fixes them.", "The 4f electrons of Tb are held in the core, so any band edge, level or trapping that they would bring is left out. At a charge of −1 the extra electrons spread widely from each of the search's usual starting structures that settled in PBEsol, whose conduction band lies too low. So three distorted starting structures were relaxed again at a k-point where that band lies 1.02 eV higher. None gave a settled structure with those electrons localised in the gap. A DX centre isn't ruled out.", "O₂ is taken as no richer than at 1000 K and 1 bar, and all else is at 0 K. With the Fermi level less than 1.66 eV above the valence-band top its energy is below zero, so it would form until it had pushed the Fermi level back. No growth is in equilibrium with so unstable a crystal. Its own atoms' chemical potentials are on average 0.10 eV higher than those that are used, and one element's may be many times that, which would shift the formation energies, but not the levels.", "Only the nearest neighbours are listed, so longer bonds may be left out. HSE06 often makes so wide a gap too narrow, by a few tenths of an eV or, in the widest, by over 2 eV, so levels may lie further from one edge or both than is given, and one just inside the true gap may be missed. The edges' error also passes into the formation energies of charged states, and of those with a shallow or localised carrier."]}, "run_times": {"this_property": ["Our DFT code, r²SCAN single point (8 atoms, 5×5×5 k-mesh): 4 s on 4 vCPUs (AMD EPYC 9R45).", "Our DFT code, HSE06 single point with band energies (8 atoms, 5×5×5 k-mesh, bands at 1 k-point): 26 s on 16 vCPUs (Intel Xeon).", "Our DFT code, r²SCAN single point with band energies (8 atoms, 6×6×6 k-mesh, bands at 4 k-points): 7 s on 4 vCPUs (Intel Xeon).", "Our DFT code, r²SCAN DFPT Γ-point phonons, permittivity and Born charges with their ground state (8 atoms, 128 k-points, further k-points of its own for the field's response): 39 s on 4 vCPUs (AMD EPYC).", "pydefect, finite-size charge corrections, 8 runs: 2 to 3 s each on 4 vCPUs (AMD EPYC), summing to 20 s.", "Its runs, timed or not, include those on the perfect crystal, and any on an element, but not those behind its hull of competing phases."]}}